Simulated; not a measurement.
{"material": "amorphous SiO₂/largely crystalline HfO₂ with an oxide layer of Cs, at 3.6×10¹⁴ cations/cm²", "family": "thinner and thicker dipole layers between amorphous silica and largely crystalline hafnia", "design": {"dopant": "Cs", "codopant": null, "share": 50, "cations": 4}, "added_cations_1e14_per_cm2": {"Cs": 3.63}, "method": "Learned potentials made this structure. NEP89 quenched the two films, and PET-MAD relaxed them, and then, with every mass set to 25 u, melted the middle of the stack at 5000 K, held it at 3200 K for 4.5 ps, cooled it to 1400 K in 9 ps and then to 100 K, and relaxed it. r²SCAN at 500 eV (PAW, Γ point, dipole correction) then relaxed it for up to 12 steps, towards 0.12 eV/Å. Atoms tagged 0 stayed where the potentials put them, and those tagged 2 moved as one body. The undoped stacks' and crystalline oxides' values were calculated beforehand in the DFT code, with the same PAW files. A threshold shift is the vacuum step of a blank, which is the same stack with a layer of HfO₂, less this stack's. The blank's layer has as many cations as this one. What HSE06 adds to the blank is taken from a blank with eight. No cell was tested for whether bonds still join the silica to the hafnia.", "check_against_measurements": "At this dose the method failed its check. With La, Al and Y, mean shifts from the blank were 0.165 V off, where predicting no shift gives 0.166, though the three came out in the measured order. From the stack with no layer, which wasn't the check's zero, they were 0.05 V off. The measured values were interpolated or scaled from other doses, and the other elements and quantities are unchecked at this one. No measured shift was compared for Cs.", "limits": "There is no silicon channel, gate metal or fixed charge, and the layer was put at the interface by hand. The potentials have no explicit long-range electrostatics. PET-MAD's energies favour large dipoles more than r²SCAN's do, so it probably exaggerates differences between layers. The slab's free faces can set its gap. The melt's height is fixed by an assumed volume for each oxide, which the added thickness mostly repeats.", "note": "This is one small glass. Its step scatters from glass to glass by 0.6 to 1.2 V, depending on the layer, so only the mean of many is a prediction. A state's shares are as the DFT code divides it among the atoms, and another division would give other shares.", "zero_of_the_shifts": "The blank only adds HfO₂ to HfO₂, which should shift nothing, yet its vacuum step lies 0.21 ± 0.05 V from that of the stack with no layer, for an unknown cause. So the zero of these shifts is unsure by about that much, and those from the blank were mostly more negative than the measured ones.", "threshold_shift_of_all_cells_V": {"mean": -1.535, "standard_error": 0.116, "cells": 126, "mean_from_the_stack_with_no_layer": -1.317}, "r2SCAN": {"vacuum_step_hafnia_less_silica_eV": 0.621, "slab_gap_eV": 3.537, "highest_filled_state_shares": {"O": 0.95, "Si": 0.0, "Hf": 0.05, "Cs": 0.0}, "lowest_empty_state_shares": {"O": 0.63, "Si": 0.18, "Hf": 0.01, "Cs": 0.18}, "threshold_shift_V": -1.934, "largest_force_left_eV_per_angstrom": 0.155, "dopants": {"Cs": {"effective_coordination_number": 5.54, "oxygen_bond_angstrom": 3.147, "share_of_its_oxygens_on_Si": 0.73, "share_of_its_oxygens_on_Hf": 0.41}}, "Si_O_Si_bridges": 43, "oxygens_on_one_Si": 10, "O_O_bonds": 0}, "structure_from_the_learned_potentials": {"cell_angstrom": [10.5, 10.5, 29.0], "elements": "O Si O Si O O O Si Si Si Si O O O O O O O Si O O O O O O O O Si Si O O O Si Si Si Si O O O O O Si O Si Si O O Si O O O Si Si Si O O Si O O O O O O O O O O Si Si O O Si O O O O Hf O Hf O Hf O O O O O O O Hf O O O O Hf O Hf Hf Hf Hf Hf O O O O O O O O Hf Hf O O O O O O O O Hf Hf O O Hf O Hf O O Hf O Hf O Hf O O Hf O Hf O Hf Hf O Hf O O O Cs O Cs Cs Cs", "tags": "111000110111011110001100110111010010110011110001111000000001000001000001122112111111121221121221221122221211112111222112122222222112112122121122111111", "positions_angstrom": [[8.294, 8.387, 17.551], [1.365, 2.572, 12.101], [6.445, 2.772, 9.853], [8.991, 2.382, 6.594], [5.299, 9.043, 7.493], [9.316, 6.219, 5.508], [1.929, 2.676, 13.56], [8.449, 6.9, 16.894], [4.609, 7.704, 8.076], [9.219, 2.271, 11.103], [6.819, 3.932, 10.937], [1.868, 9.951, 10.284], [9.418, 9.768, 7.855], [2.996, 9.346, 19.258], [5.893, 5.497, 13.992], [10.39, 1.722, 12.068], [3.929, 5.4, 9.95], [3.86, 3.095, 8.381], [1.38, 1.75, 6.953], [6.755, 5.609, 5.5], [8.356, 1.079, 10.397], [4.622, 7.841, 9.68], [10.026, 8.776, 5.507], [5.055, 3.831, 6.242], [7.252, 5.328, 10.169], [8.12, 3.314, 11.772], [8.08, 2.36, 7.948], [3.745, 6.864, 10.666], [0.283, 4.341, 10.181], [2.228, 7.38, 10.737], [10.437, 7.407, 7.706], [9.864, 3.046, 9.833], [5.292, 5.45, 6.174], [2.692, 6.386, 6.525], [2.513, 0.786, 9.701], [8.342, 5.941, 9.134], [4.653, 6.769, 11.999], [9.82, 5.618, 9.866], [0.071, 2.704, 6.866], [8.96, 0.892, 5.889], [1.704, 4.136, 9.532], [0.847, 7.346, 16.387], [0.701, 4.098, 11.751], [1.183, 8.682, 11.054], [9.948, 10.167, 6.357], [8.339, 5.241, 7.693], [8.464, 3.611, 5.675], [7.39, 1.634, 9.184], [0.59, 7.694, 18.014], [0.795, 8.76, 12.552], [5.543, 4.216, 11.83], [4.161, 2.634, 6.859], [5.199, 0.071, 8.008], [8.218, 5.172, 6.074], [0.951, 0.298, 6.355], [2.693, 2.35, 6.187], [10.4, 7.28, 6.075], [2.547, 5.174, 7.618], [3.906, 0.121, 8.986], [10.3, 8.512, 10.127], [8.208, 7.57, 8.974], [5.4, 6.366, 7.541], [3.919, 6.022, 5.491], [6.625, 0.3, 8.716], [1.715, 1.569, 8.516], [2.393, 1.86, 10.985], [4.995, 1.237, 6.882], [9.597, 8.398, 8.705], [3.162, 4.442, 8.946], [3.12, 7.67, 7.419], [1.366, 6.71, 5.673], [4.822, 5.326, 12.833], [3.339, 4.918, 13.225], [1.863, 9.639, 23.505], [1.864, 6.141, 23.509], [7.282, 6.296, 16.038], [6.659, 2.454, 17.989], [1.861, 2.638, 23.506], [6.731, 9.634, 18.291], [0.005, 6.166, 19.992], [4.07, 0.882, 19.295], [5.406, 0.792, 17.779], [5.743, 4.344, 17.924], [3.256, 6.093, 18.783], [6.98, 3.048, 16.059], [4.268, 4.391, 21.496], [8.24, 2.86, 19.176], [9.518, 4.396, 21.495], [3.014, 7.889, 23.081], [5.53, 6.175, 19.955], [0.216, 9.621, 19.757], [9.521, 7.888, 21.496], [1.709, 2.865, 16.083], [3.01, 0.889, 23.078], [6.789, 0.891, 21.692], [4.339, 4.546, 19.346], [0.428, 9.639, 21.976], [5.679, 6.14, 21.98], [4.296, 7.72, 19.293], [9.522, 7.892, 19.377], [9.514, 0.895, 21.493], [1.543, 4.391, 21.691], [9.554, 9.643, 23.444], [9.552, 2.643, 23.445], [3.051, 2.917, 19.122], [9.556, 6.14, 23.451], [0.21, 4.161, 17.804], [5.425, 8.208, 17.764], [2.401, 4.345, 14.959], [9.59, 4.454, 19.309], [6.793, 4.392, 21.69], [8.657, 6.099, 18.322], [0.196, 2.568, 19.858], [5.476, 2.498, 19.797], [4.264, 0.89, 21.496], [7.115, 6.14, 23.509], [4.305, 9.642, 23.453], [1.516, 8.832, 16.139], [9.275, 0.918, 19.348], [8.26, 0.891, 23.077], [7.919, 0.779, 17.782], [4.305, 6.138, 23.449], [8.264, 7.89, 23.08], [1.548, 7.89, 21.69], [3.01, 4.388, 23.08], [7.112, 2.642, 23.507], [6.795, 7.889, 21.692], [5.675, 2.642, 21.979], [7.114, 9.639, 23.506], [1.409, 2.556, 17.989], [1.629, 6.108, 15.693], [5.676, 9.639, 21.98], [2.67, 0.807, 17.782], [0.138, 0.844, 17.831], [0.425, 2.641, 21.976], [8.205, 9.594, 19.718], [8.262, 4.391, 23.079], [1.539, 0.89, 21.689], [1.448, 9.699, 18.041], [0.427, 6.142, 21.98], [4.098, 4.286, 15.814], [6.017, 4.747, 15.887], [4.27, 7.896, 21.498], [4.302, 2.64, 23.448], [9.777, 7.053, 15.93], [6.855, 8.939, 11.368], [5.462, 9.746, 19.888], [9.646, 6.428, 13.129], [3.45, 0.422, 14.92], [9.507, 1.369, 15.105]]}, "structure_after_r2SCAN": {"cell_angstrom": [10.5, 10.5, 29.0], "elements": "O Si O Si O O O Si Si Si Si O O O O O O O Si O O O O O O O O Si Si O O O Si Si Si Si O O O O O Si O Si Si O O Si O O O Si Si Si O O Si O O O O O O O O O O Si Si O O Si O O O O Hf O Hf O Hf O O O O O O O Hf O O O O Hf O Hf Hf Hf Hf Hf O O O O O O O O Hf Hf O O O O O O O O Hf Hf O O Hf O Hf O O Hf O Hf O Hf O O Hf O Hf O Hf Hf O Hf O O O Cs O Cs Cs Cs", "tags": "111000110111011110001100110111010010110011110001111000000001000001000001122112111111121221121221221122221211112111222112122222222112112122121122111111", "positions_angstrom": [[8.945, 7.742, 17.543], [1.4, 2.542, 12.094], [6.457, 2.754, 9.872], [8.991, 2.382, 6.594], [5.299, 9.043, 7.493], [9.316, 6.219, 5.508], [1.988, 2.571, 13.544], [9.125, 6.24, 16.914], [4.609, 7.704, 8.076], [9.258, 2.244, 11.098], [6.86, 3.918, 10.948], [1.876, 9.941, 10.294], [9.418, 9.768, 7.855], [3.718, 8.747, 19.294], [6.083, 5.464, 14.109], [10.437, 1.683, 12.041], [3.928, 5.372, 9.974], [3.86, 3.095, 8.381], [1.38, 1.75, 6.953], [6.755, 5.609, 5.5], [8.382, 1.06, 10.386], [4.647, 7.796, 9.689], [10.026, 8.776, 5.507], [5.055, 3.831, 6.242], [7.252, 5.312, 10.148], [8.177, 3.306, 11.753], [8.08, 2.36, 7.948], [3.807, 6.824, 10.732], [0.289, 4.325, 10.184], [2.299, 7.396, 10.823], [10.437, 7.407, 7.706], [9.892, 3.021, 9.823], [5.292, 5.45, 6.174], [2.692, 6.386, 6.525], [2.515, 0.777, 9.702], [8.342, 5.941, 9.134], [4.739, 6.711, 12.052], [9.818, 5.6, 9.863], [0.071, 2.704, 6.866], [8.96, 0.892, 5.889], [1.694, 4.141, 9.504], [1.54, 6.772, 16.488], [0.74, 4.062, 11.742], [1.2, 8.666, 11.065], [9.948, 10.167, 6.357], [8.339, 5.241, 7.693], [8.464, 3.611, 5.675], [7.402, 1.624, 9.195], [1.278, 7.136, 18.086], [0.745, 8.768, 12.546], [5.64, 4.203, 11.898], [4.161, 2.634, 6.859], [5.199, 0.071, 8.008], [8.218, 5.172, 6.074], [0.951, 0.298, 6.355], [2.693, 2.35, 6.187], [10.4, 7.28, 6.075], [2.547, 5.174, 7.618], [3.906, 0.121, 8.986], [10.34, 8.481, 10.104], [8.208, 7.57, 8.974], [5.4, 6.366, 7.541], [3.919, 6.022, 5.491], [6.625, 0.3, 8.716], [1.715, 1.569, 8.516], [2.428, 1.86, 10.962], [4.995, 1.237, 6.882], [9.597, 8.398, 8.705], [3.162, 4.442, 8.946], [3.12, 7.67, 7.419], [1.366, 6.71, 5.673], [4.976, 5.289, 12.974], [3.498, 4.831, 13.315], [2.588, 9.052, 23.53], [2.589, 5.555, 23.535], [8.032, 5.588, 15.975], [7.363, 1.906, 17.919], [2.587, 2.052, 23.531], [7.441, 9.055, 18.297], [0.706, 5.596, 20.016], [4.813, 0.314, 19.334], [6.109, 0.234, 17.774], [6.227, 3.755, 17.769], [3.947, 5.525, 18.844], [7.563, 2.516, 15.962], [4.994, 3.805, 21.521], [8.958, 2.328, 19.08], [10.243, 3.81, 21.52], [3.739, 7.303, 23.106], [6.254, 5.563, 19.96], [0.917, 9.038, 19.79], [10.247, 7.302, 21.522], [2.425, 2.2, 16.107], [3.736, 0.303, 23.103], [7.514, 0.305, 21.718], [5.018, 3.973, 19.383], [1.153, 9.053, 22.001], [6.404, 5.554, 22.005], [5.019, 7.133, 19.328], [10.208, 7.302, 19.416], [10.24, 0.309, 21.518], [2.268, 3.805, 21.716], [10.28, 9.057, 23.469], [10.278, 2.057, 23.471], [3.753, 2.326, 19.181], [10.281, 5.554, 23.477], [1.04, 3.637, 17.87], [6.128, 7.627, 17.78], [2.904, 3.81, 15.018], [10.346, 3.871, 19.334], [7.518, 3.806, 21.715], [9.346, 5.464, 18.343], [0.891, 1.968, 19.87], [6.221, 1.948, 19.77], [4.99, 0.304, 21.521], [7.84, 5.554, 23.534], [5.03, 9.055, 23.479], [2.17, 8.265, 16.185], [9.973, 0.352, 19.357], [8.985, 0.305, 23.103], [8.611, 0.212, 17.782], [5.03, 5.552, 23.474], [8.99, 7.304, 23.105], [2.273, 7.304, 21.715], [3.736, 3.802, 23.105], [7.837, 2.056, 23.532], [7.52, 7.303, 21.717], [6.4, 2.056, 22.005], [7.839, 9.053, 23.532], [2.119, 1.957, 18.037], [2.405, 5.534, 15.945], [6.401, 9.053, 22.006], [3.39, 0.223, 17.853], [0.848, 0.251, 17.86], [1.151, 2.055, 22.002], [8.914, 9.016, 19.714], [8.988, 3.805, 23.104], [2.265, 0.304, 21.714], [2.163, 9.115, 18.109], [1.153, 5.555, 22.005], [4.761, 3.415, 15.344], [6.539, 4.184, 15.81], [4.995, 7.31, 21.524], [5.027, 2.054, 23.473], [10.495, 6.419, 15.989], [6.953, 8.851, 11.512], [6.192, 9.176, 19.901], [9.729, 6.233, 13.274], [4.471, 0.281, 15.193], [10.627, 0.286, 14.937]]}, "run_times": ["melt and quench of 2 cells with the learned potential PET-MAD, 64 runs (150 atoms): 2,106 to 4,467 s each on 4 vCPUs (AMD EPYC, Intel Xeon).", "r²SCAN relaxation, 127 runs (150 atoms): 109 to 1,030 s each on 16 vCPUs (AMD EPYC, Intel Xeon).", "HSE06 single point, 4 runs (150 atoms): 405 to 669 s each on 16 vCPUs (AMD EPYC, Intel Xeon)."]}